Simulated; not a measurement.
{"formula": "Ba2Sc2Bi2S", "space_group": "I4/mmm", "property": "surface energy and work function", "of": {"face": "(1 0 1)", "termination": "half a plane of ScS, with Ba at 0.83 Å beneath it as cut"}, "method": {"name": "r²SCAN+rVV10 on a slab", "program": "dft", "known_error": "In our r²SCAN tests on four faces of Fe and Ni, work functions were 0.25 to 1.0 eV too low, and Fe's mean surface energy matched measurement; other magnets' are untested."}, "notes": ["The slab was started in the crystal's magnetic order, and no other was tried at the face.", "The surface stress is rough: in our test on one face of a metal, it went from 0.8 to 1.9 N/m with the mesh and the thickness.", "The cut leaves half of one plane on each side, and a face that ends in a whole plane can have very different values.", "The slab is bare and stoichiometric. A learned potential (PET-OMat) chose its cut and starting positions, from which r²SCAN+rVV10 relaxed it. A reconstruction may have been missed, and no other thickness was tried.", "The values leave out spin–orbit coupling."], "caution": "Some of these results are doubtful; see the notes after them.", "values": {"surface_energy_J_per_m2": 0.75, "work_function_eV": 2.38, "tensile_surface_stress_averaged_over_directions_N_per_m": 0.7, "outer_atoms_move_out_from_slab_middle_A": {"Sc": -0.41, "S": 0.17}}, "structure": {"cell": {"a": 4.948, "c": 17.868}, "sites": [["Ba", "4e", 0, 0, 0.1732], ["Sc", "4c", 0, 0.5, 0], ["Bi", "4e", 0, 0, 0.383], ["S", "2a", 0, 0, 0]], "relaxed_in": "r²SCAN+rVV10", "starting_structure": "a calculated one from the Alexandria database", "slab": {"atoms": 42, "thickness_A": 14.3, "surface_cell": {"a": 4.95, "b": 18.54, "gamma": 90.0}}}, "ground_state": {"method": "r²SCAN+rVV10", "program": "dft", "energy_above_hull_meV_per_atom": 21, "magnetic_order": "ferromagnetic", "kind_of_order_is_decided_in_this_method": false}, "notes_on_the_results": {"notes": ["Those differ slightly, which adds to the error of any difference between the runs, and can by itself fail a check.", "The cut breaks 8.7 Ba–Bi (3.64 Å), 4.4 Sc–Bi (3.24 Å), 4.4 Sc–Sc (3.50 Å), 2.2 Ba–S (3.10 Å) and 2.2 Sc–S (2.47 Å) bonds per nm², for the two new faces together.", "Another cut of this face gives 0.78 J/m², as the mean of its two sides.", "Another cut of this face gives 0.77 J/m², as the mean of its two sides.", "The remaining notes are on the crystal's structure and ground state.", "The magnetic order is undecided, since the lowest states are too close to rank with confidence. DFT often gives a metal weak moments that the real one lacks, so this one's may not be real."]}, "run_times": {"this_property": ["The learned potential PET-OMat, first guess at the structure, which DFT may not use (7 atoms): 9 s on 4 vCPUs (Intel Xeon).", "The learned potential PET-OMat, screening and relaxations of candidate slabs, 3 runs (at most 96 atoms): from 40 s (1 face) to 2.1 min (13 faces) on 16 vCPUs (AMD EPYC), summing to 3.6 min.", "r²SCAN+rVV10 relaxation in a fixed cell, 7 runs (spin-polarised, cell with vacuum): from 23 s (14 atoms, 64 k-points, 5 steps) to 8.5 min (21 atoms, 32 k-points, 7 steps) on 16 vCPUs, summing to 29 min.", "r²SCAN+rVV10 single point (14 atoms, 121 k-points, spin-polarised, cell with vacuum): 2.7 min on 16 vCPUs (Intel Xeon).", "r²SCAN+rVV10 single point, 11 runs (spin-polarised): from 62 s (7 atoms, 968 k-points) to 3.9 min (21 atoms, 55 k-points, cell with vacuum) on 16 vCPUs, summing to 25 min.", "Together these used 16 vCPU-hours.", "These runs were for 7 cuts of its faces together."]}}